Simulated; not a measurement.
{"formula": "Hf6CoSi2", "space_group": "P-62m", "property": "Bader charges", "method": {"name": "r²SCAN, with Bader's analysis of the density", "program": "our DFT code", "known_error": "In our tests on over 100 crystals, our DFT code's and VASP's mean charges of an element differed by 0.01 e in the median, and by about 0.3 e at most, in perchlorates, where our DFT code's match a calculation with all the electrons."}, "notes": ["A Bader charge is not an oxidation state: in a salt it's usually smaller, and in an alloy it also counts how the atoms share the space.", "Our own script averages the atoms' charges, and gives any maximum of the density on a bond between two like atoms of a non-metal or metalloid to those atoms.", "Electrons between the atoms, as in an electride, count as an atom's unless the density has a maximum there.", "The values leave out spin–orbit coupling.", "The remaining notes are on the crystal's structure and ground state.", "r²SCAN puts the magnetic metals Cr, Fe and Co too low in energy beside many of their compounds, so one that has been made can seem unstable, most of all where that element is among its competing phases."], "structure": {"cell": {"a": 7.489, "c": 3.412}, "sites": [["Hf", "3f", 0.4081, 0, 0], ["Hf", "3g", 0.7494, 0, 0.5], ["Co", "1a", 0, 0, 0], ["Si", "2d", "1/3", "2/3", 0.5]], "relaxed_in": "r²SCAN", "starting_structure": "a calculated one from the Alexandria database"}, "values": {"mean_charges_e": {"Hf": 1.0, "Co": -2.16, "Si": -1.94}, "mean_basin_volumes_Å3": {"Hf": 16.5, "Co": 19.7, "Si": 23.5}}, "ground_state": {"method": "r²SCAN", "program": "our DFT code", "energy_above_hull_meV_per_atom": 87, "magnetic_order": "none"}, "run_times": {"this_property": ["Our DFT code, r²SCAN single point with Bader charges (9 atoms, 735 k-points): 78 s on 4 vCPUs (Intel Xeon)."]}}